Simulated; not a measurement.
{"formula": "ScMgZn10", "space_group": "Pmmm", "property": "relaxed structure and formation energy", "method": {"name": "r²SCAN", "program": "dft", "known_error": "On alloys and other crystals with few anions or none in our tests, it missed measured formation enthalpies by 0.05 eV per atom and volumes by 1.5% on average. Its competing phases and elements may have used any of our builds. Put on one zero, their energies agreed within 0.13 meV per atom in nine of ten, but about one magnetic run in fifty ended in another state."}, "notes": ["A learned potential took the relaxation's first steps, and DFT finished it. No distortion of lower symmetry was looked for, except any that an order of spins or orbitals brings, so the crystal may be unstable against one.", "The hull is built from a list of measured and predicted phases of these elements, in the same method. Most of those were relaxed by a learned potential and then loosely by DFT, which in a few left the potential's cell as it was.", "In our tests the cohesive energies of 22 transition metals missed by 0.4 eV per atom on average, and a compound carries its elements' errors in proportion.", "The states at the Fermi level are averaged over about 0.1 eV.", "A label such as Zn1 counts that element's sites, in the structure's order.", "The formation energy is relative to hcp Sc (ferromagnetic in r²SCAN, unlike the real metal; the moments lower that metal by about 40 meV per Sc atom), hcp Mg and hcp Zn.", "Our list of phases has no other structure of this formula, so none was compared."], "structure": {"cell": {"a": 4.173, "b": 5.079, "c": 8.906}, "sites": [["Sc", "1a", 0, 0, 0], ["Mg", "1g", 0, 0.5, 0.5], ["Zn", "1d", 0.5, 0, 0.5], ["Zn", "1f", 0.5, 0.5, 0], ["Zn", "2q", 0, 0, 0.3373], ["Zn", "2r", 0, 0.5, 0.1736], ["Zn", "4v", 0.5, 0.2433, 0.2409]], "relaxed_in": "r²SCAN", "before_relaxation": {"source": "a calculated one from the Alexandria database", "space_group": "Pmmm", "cell": {"a": 4.25, "b": 5.159, "c": 8.991}, "sites": [["Sc", "1a", 0, 0, 0], ["Mg", "1g", 0, 0.5, 0.5], ["Zn", "1d", 0.5, 0, 0.5], ["Zn", "1f", 0.5, 0.5, 0], ["Zn", "2q", 0, 0, 0.337], ["Zn", "2r", 0, 0.5, 0.1716], ["Zn", "4v", 0.5, 0.2436, 0.2409]]}}, "values": {"formation_energy_eV_per_atom": -0.156, "energy_above_hull_meV_per_atom": 49, "cohesive_energy_eV_per_atom": 1.86, "band_gap_eV": 0.0, "states_at_fermi_level_per_eV_per_atom": 0.28, "unenhanced_sommerfeld_coefficient_mJ_per_K2_per_mol_of_atoms": 0.67, "density_g_per_cm3": 6.36, "volume_Å3_per_atom": 15.73, "magnetic_order": "none", "dimensions_of_bonding": 3, "is_polar": false, "nearest_neighbours_Å": {"Zn–Zn": 2.47, "Mg–Zn": 2.91, "Sc–Zn": 2.97}, "neighbours": {"Sc": "18 Zn at 2.97 to 3.29 Å", "Mg": "18 Zn (6 at 2.91 to 2.92 and 12 at 3.29 to 3.37 Å)", "Zn1": "8 Zn (4 at 2.54 and 4 at 2.62 Å) and 4 Mg at 3.29 Å [distorted icosahedron]", "Zn2": "8 Zn (4 at 2.51 and 4 at 2.60 Å) and 4 Sc at 3.29 Å [distorted icosahedron]", "Zn3": "9 Zn (6 at 2.54 to 2.57 and 3 at 2.90 to 2.93 Å), 2 Mg at 2.92 Å and 1 Sc at 3.00 Å", "Zn4": "9 Zn (6 at 2.53 to 2.60 and 3 at 2.93 to 3.09 Å), 1 Mg at 2.91 Å and 2 Sc at 2.97 Å", "Zn5": "8 Zn at 2.47 to 2.62 Å, 2 Sc at 3.24 Å and 2 Mg at 3.37 Å [distorted icosahedron]"}, "lowest_mixture_of_other_formulas": [{"formula": "Sc2Zn17", "space_group": "R-3m", "share_of_atoms": 0.652, "formation_energy_eV_per_atom": -0.212, "structure_is_by_analogy": true}, {"formula": "MgZn2", "space_group": "P6_3/mmc", "share_of_atoms": 0.25, "formation_energy_eV_per_atom": -0.165, "structure_is_from": "the Materials Project"}, {"formula": "Sc3Zn17", "space_group": "Im-3", "share_of_atoms": 0.098, "formation_energy_eV_per_atom": -0.263, "structure_is_from": "the Materials Project"}], "energy_above_that_mixture_meV_per_atom": 49}, "notes_on_the_results": {"notes": ["No lower state came from starting with parallel or opposed spins."]}, "run_times": {"relaxation_and_ground_state": ["The learned potential PET-MAD, first guess at the structure, which DFT may not use (12 atoms): 14 s on 4 vCPUs (AMD EPYC).", "r²SCAN single point, 9 runs (12 atoms): from 11 s (48 k-points, spin-polarised) to 23 s (180 k-points, spin-polarised, light settings) on 4 vCPUs (AMD EPYC), summing to 2.4 min.", "r²SCAN single point, 5 runs (24 atoms, spin-polarised, light settings): from 11 s (90 k-points) to 13 s (84 k-points) on 16 vCPUs (AMD EPYC), summing to 60 s.", "r²SCAN relaxation, 2 runs (12 atoms): 10 s (210 k-points, 5 steps) and 14 s (448 k-points, 4 steps) on 16 vCPUs (AMD EPYC).", "r²SCAN single point with band energies (12 atoms, 252 k-points, bands at 226 k-points): 13 s on 16 vCPUs (AMD EPYC).", "Together these used 36 vCPU-minutes."]}}